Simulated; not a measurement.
{"material": "amorphous Al₀.₆Si₀.₄O₁.₇ on monolayer MoS₂", "family": "amorphous insulators on monolayer channels", "design": {"channel": "MoS2", "host": "Al", "guest": "Si", "share": 0.4, "nitrogen": 0}, "what": "one periodic stack of amorphous Al₀.₆Si₀.₄O₁.₇ and monolayer MoS₂, with two interfaces", "formula": "Al30Mo12H8O89S24Si20", "method": "A stack is periodic, with one perfect trigonal prismatic sheet of 12 formula units between the two faces of a film of the insulator. The film was melted and quenched alone by the learned potential PET-MAD, with every mass set to 25 u, and four hydrogens on each face, which extra anions balance (two H₂O in an oxide). Restraints kept it within 21 Å, the anions apart, and each hydrogen on an anion near its face. That potential, with D3's dispersion, laid the sheet on the film and set the stack's height. Then r²SCAN+rVV10 relaxed its atoms for up to about eight steps at Γ, and r²SCAN at one other k-point lined up the sheet and the film's middle by the potentials at their atoms. The insulator's edges are medians over 6 cells of the glass alone, which PET-MAD quenched and r²SCAN relaxed. They are from PBE0 with 1/ε∞ of exact exchange, in one snapshot of PET-MAD's zero-point and 300 K vibrations. The sheet is cut from the 2H crystal, as r²SCAN+rVV10 relaxes that. Its edges are the free sheet's in HSE06, each moved as spin–orbit coupling moves r²SCAN's. The code is our DFT code, but for the crystal, the spin–orbit shifts and the glass's ε∞, which are VASP's.", "check_against_measurements": {"summary": "This method failed its check, against 20 barriers for holes by photoemission on MoS₂ and WS₂ of one or more layers. A change of insulator was 1.31 eV off (root mean square), where 0.5 was allowed and predicting no change gives 1.28. The values were 1.0 eV off, and the worst, one each of TiO₂ and ZnO, 2.5 eV. Three changes of channel on silica were 0.95 eV off, against 0.57. Six conduction edges by internal photoemission were from 0.4 eV too low to 1.4 eV too high. These figures are from before hydrogen was tethered to the anions in the melt. The channel's gap, which the barrier for electrons subtracts, is unchecked, as are the density, the permittivity and the bonds.", "properties": {}}, "caveats": ["The barriers rest on the dipoles of the film's faces, which the potential and the assumed amount of hydrogen set, and the standard errors leave that out. The potential feels no long-range field, and nothing keeps a film unpolarised. So a stack's barriers are for the film's middle, between faces whose own can differ by 2 eV. An insulator that is grown on a sheet may meet it quite differently, and its screening of the sheet's gap isn't included.", "A stack has a gap if r²SCAN gives it over 0.3 eV at its one k-point. The others are averaged in, and the mean is unsound if they are the majority.", "By our own rule, a cell is partly crystallised if its cations' strongest Bragg peak is over half a perfect crystal's. Glassy ones have 0.15 to 0.4 of it, and some lie between.", "The hybrid's gaps of these glasses can miss those of real films by about 2 eV either way. Silica's is 9.9 eV against a measured 8.9 (Afanas'ev and Stesmans, 2000).", "The quick quench leaves defects in some films, such as molecules of water, or silicon with under four anions."], "against_photoemission": "This very pair wasn't compared. In the check's Al₂O₃ on monolayer MoS₂, the insulator's conduction edge over the channel's valence edge is 0.31 eV above one group's measured value, and the barrier for holes is 0.61 eV below one group's measured value. In the check's Al₂O₃ on multilayer MoS₂, the barrier for holes is within 0.1 eV of the median of 2 series of measurements (whose values span 0.0 eV). In the check's Al₀.₇₁Hf₀.₂₉O₁.₆₅ on multilayer MoS₂, the barrier for holes is 0.25 eV below one group's measured value. This design may miss by another amount.", "this_stack": {"electron_barrier_ev": 1.842, "hole_barrier_ev": 4.211, "r2scan_gap_at_one_k_point_ev": 2.136}, "mean_of_all_stacks": {"electron_barrier_ev": 2.426, "hole_barrier_ev": 3.625, "percent_with_a_gap": 100.0}, "partly_crystallised": false, "strongest_bragg_peak_of_the_cations": 0.192, "closest_pair_across_without_hydrogen": {"atoms": "S–O", "angstrom": 2.93}, "hydrogens_on_no_anion": 0, "oxygens_with_two_or_more_hydrogens": 1, "silicons_with_under_four_anions": 0, "quench_ps": 14.1, "structure_from_learned_potential": {"lattice_angstrom": [[11.0, 0.0, 0.0], [-5.5, 9.526, 0.0], [0.0, 0.0, 26.92]], "sites_fractional": [["Mo", 0.1785, 0.6677, 0.0599], ["S", 0.8446, 0.3351, 0.0022], ["S", 0.8451, 0.3345, 0.1177], ["Mo", 0.3458, 0.0029, 0.0598], ["S", 0.0108, 0.6674, 0.0032], ["S", 0.012, 0.6678, 0.118], ["Mo", 0.1789, 0.1691, 0.0603], ["S", 0.8465, 0.8351, 0.003], ["S", 0.8447, 0.8353, 0.118], ["Mo", 0.3456, 0.5016, 0.0598], ["S", 0.0124, 0.1678, 0.0022], ["S", 0.0115, 0.1689, 0.1177], ["Mo", 0.5126, 0.8354, 0.0596], ["S", 0.1786, 0.5013, 0.002], ["S", 0.1772, 0.5004, 0.1171], ["Mo", 0.5125, 0.3357, 0.06], ["S", 0.1787, 0.0032, 0.0028], ["S", 0.1795, 0.0029, 0.1181], ["Mo", 0.6789, 0.6683, 0.06], ["S", 0.3455, 0.3347, 0.0023], ["S", 0.3461, 0.3361, 0.1178], ["Mo", 0.8455, 0.0018, 0.06], ["S", 0.5129, 0.6685, 0.002], ["S", 0.5124, 0.6691, 0.1175], ["Mo", 0.679, 0.1684, 0.0598], ["S", 0.3451, 0.8355, 0.002], ["S", 0.3452, 0.8359, 0.117], ["Mo", 0.8439, 0.5006, 0.0603], ["S", 0.5127, 0.1694, 0.0021], ["S", 0.5128, 0.1691, 0.1177], ["Mo", 0.0122, 0.8355, 0.0606], ["S", 0.6787, 0.502, 0.0024], ["S", 0.6783, 0.5021, 0.1179], ["Mo", 0.011, 0.3341, 0.0595], ["S", 0.6796, 0.0022, 0.002], ["S", 0.6786, 0.002, 0.1176], ["Si", 0.7136, 0.6276, 0.3704], ["O", 0.0601, 0.1268, 0.4703], ["Si", 0.4022, 0.469, 0.6452], ["O", 0.7278, 0.3712, 0.5347], ["O", 0.7129, 0.8265, 0.6801], ["Al", 0.8808, 0.589, 0.2916], ["O", 0.4397, 0.8845, 0.8236], ["O", 0.9126, 0.7596, 0.686], ["Al", 0.0564, 0.9337, 0.6881], ["Al", 0.2255, 0.1248, 0.3779], ["Si", 0.9075, 0.1097, 0.4537], ["Al", 0.8745, 0.3515, 0.4144], ["Al", 0.7459, 0.734, 0.8397], ["O", 0.1965, 0.5889, 0.7442], ["O", 0.7946, 0.6518, 0.5125], ["O", 0.5455, 0.7727, 0.2633], ["O", 0.5272, 0.0233, 0.6702], ["O", 0.2509, 0.3645, 0.6185], ["Al", 0.3781, 0.2026, 0.5713], ["O", 0.0046, 0.9065, 0.524], ["Al", 0.6609, 0.7796, 0.6112], ["O", 0.4828, 0.7731, 0.7391], ["O", 0.1802, 0.8606, 0.8153], ["O", 0.0544, 0.7186, 0.2813], ["O", 0.8934, 0.2287, 0.3294], ["Al", 0.675, 0.7148, 0.4846], ["O", 0.1749, 0.9916, 0.4248], ["O", 0.8272, 0.1025, 0.6784], ["O", 0.1606, 0.7942, 0.3695], ["O", 0.1501, 0.6426, 0.6428], ["O", 0.7666, 0.8425, 0.8908], ["O", 0.5327, 0.969, 0.5343], ["O", 0.5213, 0.6092, 0.6197], ["O", 0.7287, 0.4468, 0.6295], ["O", 0.6422, 0.0326, 0.7475], ["Si", 0.1672, 0.787, 0.6225], ["O", 0.3109, 0.7614, 0.2983], ["O", 0.3443, 0.6292, 0.4283], ["O", 0.5694, 0.0661, 0.3247], ["O", 0.259, 0.4194, 0.4942], ["Al", 0.423, 0.3931, 0.5093], ["Si", 0.3531, 0.5922, 0.4855], ["Al", 0.9951, 0.6268, 0.4011], ["O", 0.0144, 0.4839, 0.3774], ["O", 0.8532, 0.4844, 0.4427], ["O", 0.4576, 0.9449, 0.2291], ["Al", 0.1617, 0.3028, 0.4474], ["O", 0.6971, 0.9903, 0.8451], ["O", 0.5945, 0.5752, 0.8501], ["O", 0.4981, 0.5866, 0.4981], ["O", 0.0846, 0.1174, 0.6746], ["O", 0.443, 0.3697, 0.6759], ["O", 0.9829, 0.2838, 0.4407], ["Si", 0.6839, 0.3192, 0.5903], ["Si", 0.3544, 0.6168, 0.7433], ["O", 0.2894, 0.9874, 0.2992], ["Si", 0.5402, 0.0916, 0.7246], ["O", 0.2115, 0.1118, 0.5965], ["O", 0.6011, 0.2417, 0.2684], ["O", 0.8654, 0.631, 0.3582], ["Al", 0.5207, 0.0947, 0.3833], ["O", 0.6911, 0.8291, 0.5394], ["O", 0.1023, 0.7187, 0.4515], ["Al", 0.6535, 0.9524, 0.6836], ["O", 0.3861, 0.5364, 0.7879], ["Al", 0.3413, 0.8507, 0.5288], ["O", 0.2305, 0.148, 0.7747], ["O", 0.0005, 0.1811, 0.5921], ["O", 0.2909, 0.2993, 0.4096], ["O", 0.6987, 0.7079, 0.323], ["O", 0.3303, 0.5335, 0.6878], ["Si", 0.3494, 0.9549, 0.8082], ["O", 0.4038, 0.9241, 0.4138], ["Al", 0.7301, 0.2386, 0.3166], ["O", 0.8977, 0.7257, 0.8277], ["O", 0.4161, 0.1757, 0.3816], ["Si", 0.9179, 0.763, 0.554], ["Si", 0.6501, 0.8228, 0.3113], ["Si", 0.2, 0.8175, 0.3094], ["O", 0.7954, 0.0794, 0.4975], ["Si", 0.0616, 0.0692, 0.7863], ["O", 0.4897, 0.3626, 0.7821], ["Al", 0.462, 0.0594, 0.2739], ["Al", 0.7824, 0.6139, 0.6528], ["Al", 0.471, 0.7987, 0.4102], ["O", 0.5916, 0.8431, 0.4609], ["O", 0.3873, 0.0115, 0.7509], ["O", 0.3129, 0.1939, 0.5077], ["O", 0.8614, 0.4182, 0.2964], ["Al", 0.7831, 0.7698, 0.7287], ["O", 0.7922, 0.9655, 0.3006], ["Al", 0.0097, 0.4101, 0.3181], ["O", 0.8451, 0.0264, 0.4042], ["O", 0.5599, 0.8222, 0.3579], ["Al", 0.4752, 0.3474, 0.4061], ["O", 0.3202, 0.6863, 0.5213], ["O", 0.2742, 0.9334, 0.4921], ["Si", 0.0478, 0.8506, 0.846], ["O", 0.0248, 0.3453, 0.6759], ["O", 0.4727, 0.3835, 0.569], ["Al", 0.5865, 0.8873, 0.7902], ["O", 0.607, 0.2574, 0.7228], ["O", 0.0867, 0.1144, 0.3466], ["Al", 0.9862, 0.1872, 0.7104], ["O", 0.3487, 0.3283, 0.8518], ["O", 0.5894, 0.4679, 0.3657], ["O", 0.6108, 0.9105, 0.617], ["O", 0.3221, 0.8781, 0.592], ["O", 0.5547, 0.3992, 0.4653], ["Si", 0.1391, 0.1958, 0.618], ["Si", 0.4594, 0.4703, 0.8208], ["Al", 0.5675, 0.3916, 0.7192], ["O", 0.5165, 0.1735, 0.5908], ["O", 0.1631, 0.4657, 0.2871], ["Al", 0.1586, 0.0301, 0.4919], ["O", 0.6888, 0.574, 0.7134], ["Si", 0.4108, 0.7884, 0.2485], ["Al", 0.8968, 0.2238, 0.6287], ["O", 0.3154, 0.6669, 0.2085], ["O", 0.7209, 0.6938, 0.4243], ["O", 0.7423, 0.5449, 0.2516], ["O", 0.7026, 0.2371, 0.3903], ["O", 0.7567, 0.2267, 0.6042], ["Al", 0.1534, 0.5243, 0.6832], ["O", 0.0077, 0.1765, 0.7731], ["Si", 0.2245, 0.8695, 0.4308], ["Al", 0.5205, 0.0073, 0.6045], ["Al", 0.7348, 0.4767, 0.4876], ["O", 0.397, 0.1082, 0.8371], ["O", 0.0341, 0.7341, 0.5819], ["O", 0.8055, 0.7372, 0.6005], ["O", 0.0449, 0.0, 0.8407], ["O", 0.9834, 0.9383, 0.747], ["Si", 0.3601, 0.2192, 0.8129], ["O", 0.1789, 0.9014, 0.6618], ["Si", 0.6507, 0.9368, 0.5113], ["Al", 0.9147, 0.0783, 0.3426], ["O", 0.7095, 0.8043, 0.7851], ["O", 0.0697, 0.8439, 0.9055], ["H", 0.2485, 0.5792, 0.2245], ["H", 0.6259, 0.3318, 0.2532], ["H", 0.2387, 0.5505, 0.3015], ["H", 0.6982, 0.6001, 0.2504], ["H", 0.7368, 0.9414, 0.8682], ["H", 0.048, 0.7554, 0.92], ["H", 0.6387, 0.0128, 0.8653], ["H", 0.8525, 0.8835, 0.9093]]}, "structure_after_r2scan": {"lattice_angstrom": [[11.0, 0.0, 0.0], [-5.5, 9.526, 0.0], [0.0, 0.0, 26.92]], "sites_fractional": [["Mo", 0.1774, 0.6631, 0.0632], ["S", 0.8431, 0.3298, 0.0054], ["S", 0.8437, 0.3297, 0.1215], ["Mo", 0.3439, 0.9972, 0.0632], ["S", 0.0101, 0.6631, 0.006], ["S", 0.0111, 0.6629, 0.1217], ["Mo", 0.1772, 0.1637, 0.0638], ["S", 0.8452, 0.8304, 0.0061], ["S", 0.8438, 0.8299, 0.1217], ["Mo", 0.344, 0.4968, 0.0634], ["S", 0.0105, 0.1627, 0.0054], ["S", 0.0101, 0.1637, 0.1216], ["Mo", 0.5104, 0.83, 0.0632], ["S", 0.1772, 0.4963, 0.0051], ["S", 0.1759, 0.4953, 0.1208], ["Mo", 0.5106, 0.3303, 0.0634], ["S", 0.1773, 0.9978, 0.0059], ["S", 0.1781, 0.9973, 0.1219], ["Mo", 0.6772, 0.6633, 0.0634], ["S", 0.3436, 0.3298, 0.0055], ["S", 0.3443, 0.3307, 0.1216], ["Mo", 0.8438, 0.9968, 0.0636], ["S", 0.5108, 0.6633, 0.0052], ["S", 0.5107, 0.6636, 0.1213], ["Mo", 0.6769, 0.1632, 0.0635], ["S", 0.3438, 0.8303, 0.005], ["S", 0.3433, 0.8306, 0.1204], ["Mo", 0.8433, 0.4964, 0.0636], ["S", 0.5107, 0.1637, 0.0053], ["S", 0.5104, 0.1635, 0.1215], ["Mo", 0.0114, 0.8306, 0.0639], ["S", 0.6772, 0.4968, 0.0054], ["S", 0.6768, 0.4966, 0.1215], ["Mo", 0.0099, 0.3295, 0.0631], ["S", 0.6774, 0.9969, 0.0054], ["S", 0.6767, 0.9963, 0.1215], ["Si", 0.7168, 0.6316, 0.3696], ["O", 0.0612, 0.1295, 0.4688], ["Si", 0.4026, 0.4696, 0.6445], ["O", 0.7267, 0.3717, 0.5335], ["O", 0.7133, 0.8276, 0.6794], ["Al", 0.8837, 0.5928, 0.2904], ["O", 0.4374, 0.8838, 0.822], ["O", 0.9108, 0.7591, 0.6851], ["Al", 0.0544, 0.9328, 0.6874], ["Al", 0.227, 0.1273, 0.3763], ["Si", 0.9083, 0.1117, 0.4522], ["Al", 0.8753, 0.3549, 0.4134], ["Al", 0.7443, 0.7328, 0.8392], ["O", 0.1982, 0.5921, 0.7427], ["O", 0.7945, 0.6531, 0.512], ["O", 0.5456, 0.7716, 0.2635], ["O", 0.5278, 0.0242, 0.6696], ["O", 0.2509, 0.3651, 0.6178], ["Al", 0.3788, 0.2042, 0.5703], ["O", 0.0042, 0.9086, 0.5227], ["Al", 0.6619, 0.7818, 0.6105], ["O", 0.4843, 0.7755, 0.7378], ["O", 0.1779, 0.8596, 0.8138], ["O", 0.0581, 0.7215, 0.281], ["O", 0.8943, 0.2315, 0.3287], ["Al", 0.6758, 0.7175, 0.4835], ["O", 0.1771, 0.9953, 0.4237], ["O", 0.827, 0.1036, 0.6776], ["O", 0.1622, 0.7973, 0.3691], ["O", 0.1505, 0.6426, 0.6411], ["O", 0.7644, 0.8406, 0.8899], ["O", 0.5334, 0.9709, 0.5336], ["O", 0.5239, 0.6098, 0.6193], ["O", 0.7283, 0.4494, 0.6282], ["O", 0.6428, 0.0339, 0.7471], ["Si", 0.1669, 0.7875, 0.6214], ["O", 0.3147, 0.7646, 0.2996], ["O", 0.3464, 0.6317, 0.4269], ["O", 0.5714, 0.0692, 0.3238], ["O", 0.2595, 0.4214, 0.4927], ["Al", 0.4235, 0.3944, 0.5081], ["Si", 0.3545, 0.5944, 0.4841], ["Al", 0.9966, 0.6296, 0.4004], ["O", 0.0158, 0.487, 0.3767], ["O", 0.8542, 0.4873, 0.442], ["O", 0.4584, 0.9441, 0.2292], ["Al", 0.1622, 0.3054, 0.4458], ["O", 0.6938, 0.9884, 0.8456], ["O", 0.593, 0.5731, 0.8485], ["O", 0.4991, 0.5884, 0.4971], ["O", 0.0839, 0.1171, 0.6741], ["O", 0.442, 0.3693, 0.6753], ["O", 0.9832, 0.2858, 0.4392], ["Si", 0.6844, 0.3211, 0.5893], ["Si", 0.3559, 0.6191, 0.7421], ["O", 0.2917, 0.9903, 0.2987], ["Si", 0.5411, 0.093, 0.724], ["O", 0.2132, 0.1131, 0.5962], ["O", 0.6028, 0.2432, 0.267], ["O", 0.8674, 0.6331, 0.3573], ["Al", 0.5223, 0.0983, 0.3822], ["O", 0.6919, 0.8312, 0.5385], ["O", 0.1031, 0.7215, 0.4509], ["Al", 0.6534, 0.953, 0.683], ["O", 0.3856, 0.5365, 0.7863], ["Al", 0.3419, 0.8527, 0.5278], ["O", 0.2274, 0.1465, 0.7733], ["O", 0.0005, 0.1808, 0.5917], ["O", 0.2913, 0.3018, 0.408], ["O", 0.7047, 0.7148, 0.3226], ["O", 0.3315, 0.5354, 0.6866], ["Si", 0.3471, 0.9544, 0.8069], ["O", 0.4052, 0.9276, 0.4129], ["Al", 0.7318, 0.2417, 0.3152], ["O", 0.8956, 0.7253, 0.8256], ["O", 0.4176, 0.1791, 0.3802], ["Si", 0.9183, 0.765, 0.553], ["Si", 0.6529, 0.8268, 0.3106], ["Si", 0.2032, 0.8206, 0.3092], ["O", 0.7957, 0.0813, 0.496], ["Si", 0.0588, 0.0671, 0.7858], ["O", 0.4864, 0.3605, 0.7808], ["Al", 0.4639, 0.0616, 0.2728], ["Al", 0.779, 0.6151, 0.6521], ["Al", 0.472, 0.8016, 0.409], ["O", 0.5915, 0.8446, 0.4602], ["O", 0.3874, 0.0128, 0.7498], ["O", 0.3128, 0.1957, 0.507], ["O", 0.8633, 0.4215, 0.2958], ["Al", 0.7825, 0.7705, 0.7286], ["O", 0.7933, 0.9702, 0.2988], ["Al", 0.0114, 0.4128, 0.3175], ["O", 0.8464, 0.0284, 0.4026], ["O", 0.5647, 0.8277, 0.3576], ["Al", 0.4761, 0.3508, 0.4045], ["O", 0.3214, 0.6885, 0.5201], ["O", 0.2748, 0.9357, 0.4913], ["Si", 0.0454, 0.8479, 0.8453], ["O", 0.0254, 0.3463, 0.6756], ["O", 0.473, 0.3848, 0.5678], ["Al", 0.5863, 0.8884, 0.7899], ["O", 0.6081, 0.2589, 0.7217], ["O", 0.0876, 0.115, 0.345], ["Al", 0.9852, 0.1876, 0.7102], ["O", 0.3445, 0.3275, 0.8502], ["O", 0.5904, 0.4728, 0.3646], ["O", 0.6107, 0.9118, 0.6161], ["O", 0.3222, 0.8792, 0.5912], ["O", 0.5547, 0.4011, 0.464], ["Si", 0.1395, 0.1959, 0.6176], ["Si", 0.4572, 0.469, 0.8196], ["Al", 0.567, 0.3917, 0.7186], ["O", 0.5175, 0.1749, 0.5901], ["O", 0.1671, 0.465, 0.2884], ["Al", 0.1588, 0.0324, 0.4908], ["O", 0.6867, 0.5744, 0.713], ["Si", 0.4115, 0.7884, 0.249], ["Al", 0.8979, 0.2253, 0.6281], ["O", 0.314, 0.6661, 0.21], ["O", 0.7241, 0.6968, 0.4238], ["O", 0.7486, 0.5514, 0.2498], ["O", 0.7036, 0.2407, 0.3893], ["O", 0.7597, 0.2314, 0.6036], ["Al", 0.1541, 0.5255, 0.6822], ["O", 0.0051, 0.1748, 0.7729], ["Si", 0.2255, 0.8724, 0.4299], ["Al", 0.5194, 0.0079, 0.604], ["Al", 0.7348, 0.4786, 0.4866], ["O", 0.3933, 0.1071, 0.8361], ["O", 0.0355, 0.7363, 0.5804], ["O", 0.8066, 0.7401, 0.5996], ["O", 0.0446, 0.9985, 0.84], ["O", 0.9798, 0.9371, 0.7461], ["Si", 0.3563, 0.2179, 0.8119], ["O", 0.1769, 0.8999, 0.6613], ["Si", 0.6514, 0.9388, 0.5104], ["Al", 0.9164, 0.0813, 0.341], ["O", 0.708, 0.805, 0.7848], ["O", 0.0667, 0.8387, 0.9044], ["H", 0.2506, 0.5762, 0.2252], ["H", 0.6274, 0.3304, 0.2497], ["H", 0.2436, 0.5485, 0.3028], ["H", 0.707, 0.609, 0.245], ["H", 0.7349, 0.9405, 0.8684], ["H", 0.0489, 0.7518, 0.9194], ["H", 0.6369, 0.0122, 0.8662], ["H", 0.8414, 0.8729, 0.9129]]}, "definitions": "The barrier for holes is the channel's valence edge less the insulator's, and that for electrons is the insulator's conduction edge less the channel's. By our own rule, the glass's valence edge passes over one filled level for every 20 anions, which in oxides usually puts it 0.2 to 0.7 eV under the highest, and with nitrogen can put it further. Its conduction edge passes over up to as many empty levels that are spread over fewer than ten atoms.", "run_times": ["r²SCAN and HSE06 on the channel in our DFT code, 2 runs (3 to 12 atoms): 8 to 30 s each on 16 vCPUs (AMD EPYC, Intel Xeon).", "melt, quench and vibrations of the glass with PET-MAD, 6 runs (116 atoms): 2,317 to 2,415 s each on 4 vCPUs (AMD EPYC).", "r²SCAN relaxation of the glass in our DFT code, 6 runs (116 atoms): 118 to 211 s each on 16 vCPUs (AMD EPYC, Intel Xeon).", "levels of the glass in our DFT code, once with HSE06 and twice with dielectric-dependent PBE0, 6 runs (116 atoms): 167 to 314 s each on 16 vCPUs (AMD EPYC, Intel Xeon).", "melt and quench of the film with PET-MAD, 16 runs (147 atoms): 955 to 2,383 s each on 4 vCPUs (AMD EPYC, Intel Xeon).", "relaxation of the sheet on the film with PET-MAD and D3, 16 runs (183 atoms): 192 to 834 s each on 4 vCPUs (AMD EPYC, Intel Xeon).", "r²SCAN+rVV10 relaxation of the stack in our DFT code, 16 runs (183 atoms): 45 to 253 s each on 16 vCPUs (AMD EPYC, Intel Xeon)."]}